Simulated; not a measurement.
{"formula": "MnIrPtAl", "space_group": "I-4m2", "property": "Mössbauer parameters", "of": {"nucleus": "193Ir"}, "method": {"name": "r²SCAN", "program": "dft", "known_error": "These runs use the DFT code's usual PAW data, as the ground state did."}, "notes": ["The hyperfine field rests on the calculated magnetic order, leaves out its orbital and dipolar parts, which can be as large, and isn't given as a value. It has hardly been tested at this nucleus, and may be several times off.", "Spin–orbit coupling is left out, which can move the gradients at and beside Ir and Pt. In our tests it moved some heavy elements' by next to nothing, and Bi's in Bi₂Se₃ by over half.", "The gradients are those of the magnetic state, whose order, uneven filling of the orbitals or slight distortion can give a site a gradient or an asymmetry that the structure's symmetry forbids.", "The remaining notes are on the crystal's structure and ground state.", "r²SCAN can give a metal moments that are too large, or that the real one lacks, and can choose the wrong order."], "caution": "The crystal's structure or ground state is in some doubt; see the notes after the results.", "structure": {"cell": {"a": 4.067, "c": 6.829}, "sites": [["Mn", "2a", 0, 0, 0], ["Ir", "2c", 0, 0.5, 0.25], ["Pt", "2d", 0, 0.5, 0.75], ["Al", "2b", 0, 0, 0.5]], "relaxed_in": "r²SCAN", "starting_structure": "a calculated one from the Alexandria database"}, "values": {"sites": {"Ir": {"isomer_shift_mm_per_s": -0.19, "quadrupole_splitting_mm_per_s": 2.44, "Vzz_1e21_V_per_m2": 15.8, "asymmetry": 0, "Vzz_axis": "along c", "contact_hyperfine_field_T": null}}}, "ground_state": {"method": "r²SCAN", "program": "dft", "energy_above_hull_meV_per_atom": 72, "magnetic_order": "antiferromagnetic"}, "notes_on_the_results": {"notes": ["The parameters are for atoms at rest. Velocities are for the γ ray of 73 keV. The splitting has the sign of eQVzz, for the ground level's tabulated quadrupole moment Q of +751 mb (Stone, IAEA, INDC(NDS)-0833, 2021).", "At Ir the calculation gives a contact hyperfine field of zero.", "By Löwdin's projections in the DFT code, Ir's d orbitals hold 8.24 electrons, and dxy + dx²−y² − (dxz + dyz)/2 − dz² is −0.07, with z along the axis of Vzz. These counts move charge from anions to cations, so they compare only between sites with like neighbours, and to about 0.03 electron. A positive imbalance makes Vzz more positive, but uneven p orbitals, which aren't counted, often outweigh it.", "The isomer shift is against Ir metal, from the density at the nucleus by a straight line that is fitted to the measured shifts of 7 sites. So few sites make the known error itself unsure, and five of them are complex ions, which we calculated in salts of our own choice.", "The remaining notes are on the crystal's structure and ground state.", "The crystal's relaxation began in space group F-43m with 4 atoms in the primitive cell, and didn't keep that symmetry.", "Against the structure on which the magnetic orders were first compared, the lowest one's relaxation strains the crystal by up to 11.3%."]}, "run_times": {"this_property": ["r²SCAN single point with electric field gradients (8 atoms, 3,468 k-points, spin-polarised): 82 s on 16 vCPUs (Intel Xeon).", "r²SCAN single point with electric field gradients on a coarser k-mesh as a check (8 atoms, 1,620 k-points, spin-polarised): 79 s on 4 vCPUs (Intel Xeon).", "r²SCAN single point (8 atoms, 720 k-points, spin-polarised): 62 s on 4 vCPUs (Intel Xeon).", "Together these used 31 vCPU-minutes."]}}